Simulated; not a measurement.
{"solid": "Ti3Al", "about": "A crystal that was tested as a rival to conductors in their atomic layer deposition. It may be unstable, or no solid at these temperatures. It was relaxed from a database's structure, with no shaking. No other forms were searched, so this needn't be the lowest or the usual one.", "method": "Plane-wave PAW DFT, with no Hubbard U or spin–orbit coupling. rev-vdW-DF2 made the structures, and the other functionals are single points on those. Each energy had a search for lower electronic states, and is extrapolated to no smearing. optB88-vdW is close kin to rev-vdW-DF2, so their agreement shows little, and RPBE has no dispersion, which leaves layered and molecular crystals strained or unbound. Every functional's thermal terms come from rev-vdW-DF2's harmonic phonons (by phonopy), at a fixed volume, with no electronic, magnetic or configurational entropy. Melting, sublimation and other changes of phase are ignored.", "lab_check": "Against 26 measured enthalpies of formation of silicides and aluminides, the mean absolute error was 0.032 eV an atom (5.9% of the mean size) in rev-vdW-DF2, 0.046 (8.6%) in r²SCAN+rVV10, 0.049 (9.1%) in optB88-vdW and 0.026 (4.8%) in RPBE. In rev-vdW-DF2, 226 differences between them of over 0.1 eV an atom (0.29 on average) were 15% off, and 100% had the right sign. So rev-vdW-DF2 met our pass mark (0.07 eV an atom and 15%, with differences under 50% off and 85% right in sign). Other solids weren't checked.", "formation_in_eV_an_atom": {"from": "solid Ti and solid Al", "static_energy": {"rev-vdW-DF2": -0.284, "r²SCAN+rVV10": -0.312, "optB88-vdW": -0.285, "RPBE": -0.276}, "agreement_on_that": "The methods agree on the sign, and range over 0.04 eV an atom, or 12% of their mean.", "enthalpy_at_298_K": {"rev-vdW-DF2": -0.282, "r²SCAN+rVV10": -0.31, "optB88-vdW": -0.283, "RPBE": -0.274}, "free_energy_at_200_°C": {"rev-vdW-DF2": -0.262, "r²SCAN+rVV10": -0.289, "optB88-vdW": -0.262, "RPBE": -0.254}, "free_energy_at_300_°C": {"rev-vdW-DF2": -0.257, "r²SCAN+rVV10": -0.285, "optB88-vdW": -0.258, "RPBE": -0.249}, "free_energy_at_400_°C": {"rev-vdW-DF2": -0.253, "r²SCAN+rVV10": -0.28, "optB88-vdW": -0.253, "RPBE": -0.245}}, "in_rev-vdW-DF2": {"space_group": "P6_3/mmc (194)", "volume_in_Å³_an_atom": 16.39, "shortest_distances_in_Å": {"Al–Ti": 2.828, "Ti–Ti": 2.807}, "structure": {"cell": {"a_Å": 5.715, "b_Å": 5.715, "c_Å": 4.634, "alpha": 90.0, "beta": 90.0, "gamma": 120.0}, "fractional_positions": "Ti 0.8304 0.6608 0.7500; Ti 0.1696 0.8304 0.2500; Ti 0.6608 0.8304 0.2500; Ti 0.3392 0.1696 0.7500; Ti 0.8304 0.1696 0.7500; Ti 0.1696 0.3392 0.2500; Al 0.3333 0.6667 0.7500; Al 0.6667 0.3333 0.2500"}, "phonons": {"atoms_in_the_supercell": 48, "highest_in_cm⁻¹_with_no_LO–TO_splitting": 316, "zero_point_energy_in_eV_an_atom": 0.041, "entropy_at_298_K_in_J/K_a_mole_of_formula_units": 102.8}}, "moments_in_μB": {"r²SCAN+rVV10": {"largest_on_an_atom": 0.24, "net_a_formula_unit": 0.0}}, "doubts": ["Only collinear magnetic orders that fit this cell were searched."], "run_times": ["rev-vdW-DF2 relaxation of a crystal (8 atoms): 7 s on 16 vCPUs (AMD EPYC).", "rev-vdW-DF2 single point, with a search for lower electronic states (8 atoms): 12 s on 16 vCPUs (AMD EPYC).", "r²SCAN+rVV10 single point, with a search for lower electronic states (8 atoms): 66 s on 16 vCPUs (AMD EPYC).", "optB88-vdW single point, with a search for lower electronic states (8 atoms): 16 s on 16 vCPUs (AMD EPYC).", "RPBE single point, with a search for lower electronic states (8 atoms): 17 s on 16 vCPUs (AMD EPYC).", "rev-vdW-DF2 forces for phonopy's finite displacements, in the DFT code (48 atoms): 66 s on 16 vCPUs (AMD EPYC)."]}